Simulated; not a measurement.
{"formula": "Pt6In2B", "space_group": "Fm-3m", "property": "electric field gradients and quadrupole couplings", "method": {"name": "r²SCAN", "program": "dft", "known_error": "These runs use's own PAW data, which differ from the ground state's."}, "notes": ["The gradients are for atoms at rest. Vzz is the tensor's principal value of largest size.", "Spin–orbit coupling is left out, which can move the gradients at and beside Pt and In. In our tests it moved some heavy elements' by next to nothing, and Bi's in Bi₂Se₃ by over half.", "We haven't compared a gradient at Pt with measurement, so the known error doesn't cover it."], "structure": {"cell": {"a": 8.227}, "sites": [["Pt", "24e", 0.2557, 0, 0], ["In", "8c", 0.25, 0.25, 0.25], ["B", "4a", 0, 0, 0]], "relaxed_in": "r²SCAN", "starting_structure": "a calculated one from the Alexandria database"}, "values": {"sites": {"Pt": {"Vzz_1e21_V_per_m2": -8.68, "asymmetry": 0.0, "Vzz_axis": "along ⟨100⟩ (towards a neighbouring B)"}, "In": {"Vzz_1e21_V_per_m2": 0.0}, "B": {"Vzz_1e21_V_per_m2": 0.0}}}, "ground_state": {"method": "r²SCAN", "program": "dft", "energy_above_hull_meV_per_atom": 0, "magnetic_order": "none"}, "notes_on_the_results": {"notes": ["Among the atoms of Pt, Vzz lies along 3 different directions.", "By Löwdin's projections in the DFT code, Pt's d orbitals hold 9.02 electrons, and dxy + dx²−y² − (dxz + dyz)/2 − dz² is +0.21, with z along the axis of Vzz. These counts move charge from anions to cations, so they compare only between sites with like neighbours, and to about 0.03 electron. A positive imbalance makes Vzz more positive, but uneven p orbitals, which aren't counted, often outweigh it.", "The gradient at Pt is what is left of large parts that cancel."]}, "run_times": {"this_property": ["r²SCAN single point with electric field gradients (9 atoms, 14×14×14 k-mesh): 19 s on 4 vCPUs (Intel Xeon).", "r²SCAN single point with electric field gradients on a coarser k-mesh as a check (9 atoms, 11×11×11 k-mesh): 46 s on 4 vCPUs (Intel Xeon).", "r²SCAN single point (9 atoms, 9×9×9 k-mesh): 12 s on 4 vCPUs (AMD EPYC).", "Together these used 5.1 vCPU-minutes."]}}